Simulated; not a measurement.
{"property": "binding of a point defect to a dislocation", "host": "AlN", "host_structure": "wurtzite", "dislocation": "perfect basal screw dislocation", "burgers_vector": "1/3⟨11-20⟩, 3.11 Å long", "line": "⟨11-20⟩", "form": "shuffle set, in the middle of a six-membered ring (rings as seen along the line)", "defect": "interstitial Li", "series": ["Interstitials at the perfect basal screw dislocation (shuffle set) in AlN, by defect", "Interstitial Li at the dislocations of AlN, by dislocation"], "definition": "The defect's energy in the perfect crystal less that at its best place found at the core, each over the same cell without it, so that a positive value means attraction. The defect is defined by the atoms added and removed, and may take any shape. The main value has the Fermi level at the middle of each method's own gap, and on each side the charge that HSE06 makes stable there, among those found. The cores' own bands keep their filling.", "cell": "A periodic cell of 576 atoms, 12.4 Å long along the line, has two straight dislocations of opposite sign. Each lies 15 Å from the nearest other, and the cell was strained to cancel its mean stress, except along the line. They were begun undissociated, and the cell is too small for widely split partials. One dislocation takes the defect.", "method": "Plane-wave PAW DFT in our DFT code, at 0 K, with no vibrations or spin–orbit coupling. Every run has a cutoff of 330 eV (the middle of its fade, and below the program's default for many elements) and Gaussian smearing of 0.01 eV. r²SCAN relaxed the structures, at its own lattice. The values in HSE06 and a dielectric-dependent r²SCAN hybrid (23.6% exact exchange, which is 1/ε∞ in r²SCAN) are single points on those. Each supercell's energy follows our DFT code's search for lower electronic states, magnetic ones included. The reference is a perfect supercell of 576 atoms with the same length along the line. Forces are under 0.02 eV/Å, at the k-point (¼, ¼, ¼). Charged cells have Kumagai and Oba's correction, with r²SCAN's static permittivity (a mean of 8.2), and the two cells are aligned by the potential at the atoms farthest from the cores. A charge counts only where our own test finds its carriers bound to the defect, and not spread through the cell or along a core. A carrier that only a hybrid's own relaxation would trap is missed.", "search": "At the core the learned potential PET-MAD made 96 relaxations, from unlike hollows and other places and from random leaps. At each charge of the main search another learned potential relaxed 76 starts. In 320 more in all, the interstitial had changed places with a near atom. DFT relaxed 43 structures: the lowest of those, and at other charges its own lowest and some with a bond opened, and some for their likeness to the crystal's best. The perfect crystal was searched likewise, with 11 in DFT.", "known_errors": "This kind of calculation missed its small check against measurements. In Si, r²SCAN binds neutral O 44% and neutral B 90% more strongly than measured, and neutral Au 53% more weakly, though measurements average over sites. A weaker check of sites, mostly against images of nitride alloys, passed with 9 of 10: in eight cases in GaN, AlN and diamond (four from one experiment) r²SCAN puts the solute on the observed side of the core, as its size alone would, and in GaN it picks the dislocation that gathers more Al, but not the one that gathers more Mg. Binding energies in other hosts, and the charge levels, are unchecked. In 15 repeats, a cell with 1.8 times the atoms changed r²SCAN's binding by 0.025 eV (3%) on average, and by up to 0.08 eV (20%) for a charged dopant in GaAs. In 5, a longer line changed it by 0.016 eV (1%) on average. In 29 random cases, two searches from different seeds, one twice as wide and neither with exchanges of atoms, gave main values within 0.05 eV in 25. For a vacancy and an interstitial in SiC they differed by 0.6 and 0.7 eV (19 and 66%). In 6 cases the energy at some charge differed by over 0.1 eV, so the other charges and the levels are less sure. On 67 bindings in 14 semiconductors, r²SCAN in VASP differed by 0.024 eV (2%) on average, and at most by 0.18 eV (43%), for Cu in InP. That leaves out five in which VASP ended in another spin state, and those in which it gave no value. In 58 tests of r²SCAN, PBEsol and RPBE on small cells, these settings gave forces within 0.5% of those at 600 eV with the default cores.", "charge": {"at_the_core": 1, "in_the_perfect_crystal": 1}, "binding_energy_eV": {"r²SCAN": 0.24, "HSE06": 0.23, "dielectric-dependent r²SCAN hybrid": 0.25}, "agreement": "All find attraction. They span 0.02 eV, or 8% of their mean size.", "by_charge": {"+3": {"r²SCAN at the core": "4 N + 4 Al at 2.00–2.49 Å, 0.0 μB, and metastable, as freeing carriers to a band gains 0.20 eV", "r²SCAN in the perfect crystal": "not calculated"}, "+2": {"r²SCAN at the core": "4 N + 4 Al at 1.92–2.39 Å, 1.0 μB, and metastable, as freeing carriers to a band gains 0.25 eV", "r²SCAN in the perfect crystal": "not calculated"}, "+1": {"r²SCAN at the core": "4 N + 5 Al at 1.92–2.37 Å, 0.0 μB", "r²SCAN in the perfect crystal": "3 N + 6 Al at 1.92–2.36 Å, 0.0 μB", "binding_eV": {"r²SCAN": 0.24, "HSE06": 0.23}}, "0": {"r²SCAN at the core": "4 N + 1 Al at 1.81–2.24 Å, 1.0 μB", "r²SCAN in the perfect crystal": "3 N + 3 Al at 1.85–2.27 Å, 1.0 μB, and metastable, as freeing carriers to a band gains 0.19 eV"}, "−1": {"r²SCAN at the core": "4 N at 1.82–2.16 Å, 0.0 μB", "r²SCAN in the perfect crystal": "3 N + 1 Al at 1.81–2.23 Å, 0.0 μB, and metastable, as freeing carriers to a band gains 0.64 eV"}, "−2": {"r²SCAN at the core": "3 N at 1.80–2.16 Å, 1.0 μB, but not stable while the clean core is neutral, so the core itself may hold these carriers", "r²SCAN in the perfect crystal": "not calculated"}, "−3": {"r²SCAN at the core": "3 N at 1.83–2.18 Å, 0.0 μB, but not stable while the clean core is neutral, so the core itself may hold these carriers", "r²SCAN in the perfect crystal": "not calculated"}}, "charge_levels": {"about": "Transitions between the charges that count, in eV above the perfect crystal's valence edge, so with no shallow, hydrogen-like ones. HSE06 has only the charges that r²SCAN makes stable, or nearly so, in or near its gap, at the core or in the crystal. The core's are given only within the window in which the clean core stays neutral, as judged by the clean array's bands and by opening a bond to trap two carriers, with like trials of one. Here it's narrowed by a deeper trap, which separate runs found by relaxing a guest's charged form without the guest.", "r²SCAN": {"crystal's_gap": 4.91, "in_the_perfect_crystal": "none found", "window": [0.28, 4.6], "at_the_core": {"+1/0": 3.0, "0/−1": 3.16}, "binding_eV_with_the_Fermi_level_at_the_window's_ends": [0.24, 3.28]}, "HSE06": {"crystal's_gap": 5.59, "in_the_perfect_crystal": "none found", "window": [0.27, 5.17], "at_the_core": {"+3/+1": 0.52, "+1/−1": 3.65}, "binding_eV_with_the_Fermi_level_at_the_window's_ends": [0.73, 3.27]}}, "by_place": {"about": "r²SCAN's binding at each unlike place that it relaxed, with the charge +1 there and in the perfect crystal.", "columns": ["x from the core's middle (Å)", "y", "the clean site's volume (% over the crystal's)", "nearest atoms", "binding (eV)"], "rows": [[-2.5, -2.2, 1.2, "4 N + 5 Al at 1.92–2.37 Å", 0.24], [2.7, 0.3, 1.5, "4 N + 3 Al at 1.89–2.29 Å", 0.21], [2.8, -4.7, 0.6, "4 N + 5 Al at 1.91–2.38 Å", 0.12], [2.8, -2.2, -0.5, "3 N + 4 Al at 1.89–2.32 Å", 0.1], [0.1, 2.7, 1.9, "4 N + 5 Al at 1.92–2.39 Å", 0.05], [-5.4, 0.3, 0.0, "4 N + 3 Al at 1.86–2.32 Å", -0.04], [-0.2, 0.3, 3.3, "4 N + 2 Al at 1.85–2.13 Å", -0.08], [-2.6, 0.3, 0.6, "4 N + 4 Al at 1.95–2.36 Å", -0.14], [-2.2, -0.3, 1.1, "3 N + 1 Al at 1.80–2.20 Å", -0.17]]}, "structures_in_r²SCAN": {"about": "Of the main states. Atoms are given in Å from the guest, with z along the line, and at the core y normal to (0001). The crystal's nearest neighbours are 1.89 Å apart. An interstitial's clean site is the six nearest atoms of the clean cell. A Löwdin charge depends on its basis, and suits only a comparison of the two places.", "clean_core": {"period_ang": 3.11, "in_6.21_ang_of_line": {"rings_of_3_4_5_or_7_atoms": {}, "atoms_without_their_four_usual_neighbours": {}}, "shortest_and_longest_bonds_ang": {"Al–N": [1.84, 2.08]}, "least_and_greatest_bond_angle_deg": [91, 133]}, "at_the_core": {"ang_from_the_core's_middle": 3.3, "clean_site's_Voronoi_volume_percent_over_the_crystal's": 1.2, "electron's_potential_energy_at_the_clean_site_over_the_far_atoms'_eV": -0.09, "nearest_atoms": "4 N + 5 Al at 1.92–2.37 Å", "host_atoms_that_moved_over_0.3_bonds": 0, "Lowdin_charge_e": 0.84, "moment_added_to_the_cell_muB": 0.0, "charge_correction_eV": 0.11, "atoms": ["Li 0.00 0.00 0.00", "N 1.76 0.72 0.24", "N -0.96 0.73 1.50", "N -0.97 0.72 -1.56", "N 0.79 -1.68 -1.14", "Al -1.05 -1.25 -1.48", "Al 1.85 -1.22 0.43", "Al 0.76 1.48 -1.65", "Al 0.82 1.43 1.69", "Al -1.01 -1.20 1.78", "Al -1.96 1.41 -0.10", "N -1.88 -1.72 0.16", "N 0.81 -1.73 1.93"]}, "in_the_perfect_crystal": {"nearest_atoms": "3 N + 6 Al at 1.92–2.36 Å", "host_atoms_that_moved_over_0.3_bonds": 0, "Lowdin_charge_e": 0.85, "moment_added_to_the_cell_muB": 0.0, "charge_correction_eV": 0.12, "atoms": ["Li 0.00 0.00 0.00", "N 1.76 0.77 0.00", "N -0.88 0.77 -1.52", "N -0.88 0.77 1.52", "Al -0.95 -1.18 -1.64", "Al -0.95 -1.18 1.64", "Al 1.90 -1.18 0.00", "Al 0.93 1.45 1.61", "Al 0.93 1.45 -1.61", "Al -1.86 1.45 0.00", "N 0.89 -1.67 -1.53", "N 0.89 -1.67 1.53", "N -1.78 -1.67 0.00"]}}, "run_times": ["r²SCAN relaxation of the host alone in the dipole's cell, with a search for lower electronic states, in our DFT code (576 atoms): 324 s on 16 vCPUs (AMD EPYC).", "a search of a defect's sites and shapes, with the learned potential PET-MAD, 2 runs (576 atoms): 379 to 881 s each on 16 vCPUs (AMD EPYC, Intel Xeon).", "r²SCAN relaxation of the defect in the dipole's cell, with a search for lower electronic states, in our DFT code, 43 runs (577 atoms): 18 to 73 s each on one H100.", "relaxations with a learned potential, and not DFT, 20 runs (577 atoms): 5 to 36 s each on one shared H100.", "r²SCAN relaxation of the host after the guest has left, in the dipole's cell, with a search for lower electronic states, in our DFT code, 12 runs (576 atoms): 20 to 30 s each on one H100.", "HSE06 single point of the defect in the dipole's cell, with a search for lower electronic states, in our DFT code, 6 runs (577 atoms): 31 to 45 s each on one H100.", "HSE06 single point of the host alone in the dipole's cell, with a search for lower electronic states, in our DFT code (576 atoms): 27 s on one H200.", "r²SCAN relaxation of carriers that the clean core traps, in the dipole's cell, with a search for lower electronic states, in our DFT code, 4 runs (576 atoms): 396 to 1,771 s each on 16 vCPUs (AMD EPYC, Intel Xeon).", "HSE06 single point of carriers that the clean core traps, in the dipole's cell, with a search for lower electronic states, in our DFT code (576 atoms): 1,418 s on 32 vCPUs (AMD EPYC).", "dielectric-dependent r²SCAN hybrid single point of the defect in the dipole's cell, with a search for lower electronic states, in our DFT code (577 atoms): 42 s on one H100.", "dielectric-dependent r²SCAN hybrid single point of the host alone in the dipole's cell, with a search for lower electronic states, in our DFT code (576 atoms): 50 s on one H200.", "r²SCAN relaxation of the host alone in the perfect supercell, with a search for lower electronic states, in our DFT code (576 atoms): 280 s on 16 vCPUs (AMD EPYC).", "r²SCAN relaxation of the defect in the perfect supercell, with a search for lower electronic states, in our DFT code, 11 runs (577 atoms): 19 to 59 s each on one H100.", "HSE06 single point of the defect in the perfect supercell, with a search for lower electronic states, in our DFT code, 3 runs (577 atoms): 31 to 32 s each on one H100.", "HSE06 single point of the host alone in the perfect supercell, with a search for lower electronic states, in our DFT code (576 atoms): 33 s on one H100.", "dielectric-dependent r²SCAN hybrid single point of the defect in the perfect supercell, with a search for lower electronic states, in our DFT code (577 atoms): 41 s on one H100.", "dielectric-dependent r²SCAN hybrid single point of the host alone in the perfect supercell, with a search for lower electronic states, in our DFT code (576 atoms): 37 s on one H200."]}